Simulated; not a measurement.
{"formula": "LaPdScS3", "space_group": "P2_1/m", "property": "band gap", "method": {"name": "HSE06, without phonons or spin–orbit coupling", "program": "dft", "known_error": "In our tests HSE06 closed several narrow gaps, of up to 0.3 eV, and an optical one of 0.75 eV. A zero can also be false where the real crystal has a lower symmetry."}, "notes": ["The calculation keeps the crystal's symmetry, so it could miss a gap that needs orbitals or charges to order, or atoms to pair."], "caution": "The crystal's structure or ground state is in some doubt; see the notes after the results.", "structure": {"cell": {"a": 7.553, "b": 3.87, "c": 8.696, "beta": 106.8}, "sites": [["La", "2e", 0.2245, 0.25, 0.2601], ["Pd", "2e", 0.1279, 0.25, 0.5739], ["Sc", "2e", 0.6892, 0.25, 0.1739], ["S", "2e", 0.0855, 0.25, 0.8549], ["S", "2e", 0.5639, 0.25, 0.863], ["S", "2e", 0.6947, 0.25, 0.4673]], "relaxed_in": "r²SCAN", "starting_structure": "a calculated one from the Alexandria database"}, "values": {"band_gap_eV": 0.0}, "ground_state": {"method": "r²SCAN", "program": "dft", "energy_above_hull_meV_per_atom": 70, "band_gap_eV": 0.0, "magnetic_order": "none"}, "notes_on_the_results": {"notes": ["The valence and conduction bands overlap, by at least 0.09 eV.", "The remaining notes are on the crystal's structure and ground state.", "The ground state's bands, in r²SCAN, touch or overlap only slightly, and that functional can close a real gap."]}, "run_times": {"this_property": ["HSE06 single point with band energies (12 atoms, 70 k-points, bands at 4 k-points): 37 s on 16 vCPUs (AMD EPYC).", "HSE06 single point (12 atoms, 70 k-points): 29 s on 16 vCPUs (AMD EPYC).", "Together these used 18 vCPU-minutes."]}}